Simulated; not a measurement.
{"material": "amorphous Sc₀.₈Ti₀.₂O₁.₆ on InP", "family": "amorphous insulators on silicon, germanium and other cubic channels", "design": {"channel": "InP", "host": "Sc", "guest": "Ti", "share": 0.2, "nitrogen": 0}, "what": "one periodic stack of amorphous Sc₀.₈Ti₀.₂O₁.₆ and InP(001), with two interfaces", "formula": "In48Sc44Ti11O100P40", "method": "A stack is periodic, with two abrupt interfaces on InP(001), and has no native oxide, interlayer, hydrogen or fixed charge. Both of the channel's faces end in In. The insulator has just enough extra anions to take the electrons of the faces' cut bonds. The insulator was melted and quenched between the faces by the learned potential PET-MAD, with every mass set to 25 u, under restraints that keep the channel whole, its back bonds free of anions, the anions apart and the film unpolarised. Then r²SCAN relaxed it for up to about eight steps at one k-point, with the channel's inner planes held, and lined up the two sides by the potentials at their atoms. The insulator's edges are medians over 6 cells of the glass alone, which PET-MAD quenched and r²SCAN relaxed. They are from PBE0 with 1/ε∞ of exact exchange, in one snapshot of PET-MAD's zero-point and 300 K vibrations. The channel's edges are HSE06's at r²SCAN's lattice, with the valence edge raised as spin–orbit coupling raises r²SCAN's. The code is our DFT code, but for the channel's lattice and spin–orbit shift and the glass's ε∞, which are VASP's.", "check_against_measurements": {"summary": "This method failed its check, against internal photoemission from one group on 12 channels and photoemission from seven groups on silicon. Between channels, a change in the insulator's conduction edge over the channel's valence edge was 0.68 eV off (root mean square), where 0.5 was allowed and predicting no change gives 0.70. A change of insulator was 0.69 eV off for electrons, against 0.64, and 0.87 for holes, against 0.92. Without silica, both were about twice as far off as predicting no change. Against internal photoemission, the conduction edges of insulators other than silica lay 0.5 eV too low on silicon, on average, and 0.5 eV too high on germanium. Barriers for holes were 0.7 eV too high on average, and Al₂O₃'s and HfO₂'s on silicon 0.9 to 2.3 eV too high. Nine of the alloy channels weren't compared, SiGe among them. The channel's gap, which the barrier for electrons subtracts, is unchecked, as are the density, the permittivity and the bonds.", "properties": {}}, "caveats": ["The potential feels no long-range field, and it sets where the ions near the interface end up, and so the interface's dipole. Melting eight pairs again in r²SCAN moved their mean barriers by up to 0.7 eV, and the standard errors leave that out.", "A stack has a gap if r²SCAN gives it over 0.3 eV at its one k-point. The others are averaged in, and the mean is unsound if they are the majority.", "By our own rule, a cell is partly crystallised if its cations' strongest Bragg peak is over half a perfect crystal's. Glassy ones have 0.15 to 0.4 of it, and some lie between.", "The hybrid's gaps of these glasses can miss those of real films by about 2 eV either way. Silica's is 9.9 eV against a measured 8.9 (Afanas'ev and Stesmans, 2000)."], "this_stack": {"electron_barrier_ev": 2.409, "hole_barrier_ev": 1.797, "r2scan_gap_at_one_k_point_ev": 1.778}, "mean_of_all_stacks": {"electron_barrier_ev": 2.219, "hole_barrier_ev": 1.988, "percent_with_a_gap": 100.0}, "partly_crystallised": false, "strongest_bragg_peak_of_the_cations": 0.219, "mean_atom_of_the_channel_faces": {"bonds_to_insulator_anions": 2.25, "bonds_to_insulator_cations": 0.25, "bonds_along_the_face": 0.0, "share_with_under_four_bonds": 0.0}, "largest_force_left_ev_angstrom": 0.033, "quench_ps": 13.8, "structure_from_learned_potential": {"lattice_angstrom": [[11.81, 0.0, 0.0], [0.0, 11.81, 0.0], [0.0, 0.0, 32.374]], "sites_fractional": [["In", 0.0103, 0.0449, 0.473], ["In", 0.2524, 0.2509, 0.4497], ["In", 0.0169, 0.5141, 0.447], ["In", 0.2266, 0.7491, 0.4524], ["In", 0.4833, 0.9667, 0.4584], ["In", 0.7635, 0.2661, 0.4633], ["In", 0.4802, 0.4839, 0.4559], ["In", 0.7799, 0.7946, 0.4646], ["P", 0.1344, 0.3786, 0.405], ["P", 0.3812, 0.114, 0.4115], ["P", 0.1061, 0.8902, 0.4134], ["P", 0.3743, 0.63, 0.4126], ["P", 0.6292, 0.3778, 0.4141], ["P", 0.8815, 0.1346, 0.4152], ["P", 0.6317, 0.8743, 0.4137], ["P", 0.8744, 0.6453, 0.4145], ["In", 0.9999, 0.2508, 0.3649], ["In", 0.2459, 0.9953, 0.3663], ["In", 0.0023, 0.7581, 0.365], ["In", 0.2586, 0.5068, 0.363], ["In", 0.5032, 0.25, 0.3668], ["In", 0.7562, 0.0073, 0.3676], ["In", 0.5033, 0.7509, 0.3657], ["In", 0.7518, 0.506, 0.3676], ["P", 0.125, 0.125, 0.3192], ["P", 0.375, 0.375, 0.3192], ["P", 0.125, 0.625, 0.3192], ["P", 0.375, 0.875, 0.3192], ["P", 0.625, 0.125, 0.3192], ["P", 0.875, 0.375, 0.3192], ["P", 0.625, 0.625, 0.3192], ["P", 0.875, 0.875, 0.3192], ["In", 0.0, 0.0, 0.2736], ["In", 0.25, 0.25, 0.2736], ["In", 0.0, 0.5, 0.2736], ["In", 0.25, 0.75, 0.2736], ["In", 0.5, 0.0, 0.2736], ["In", 0.75, 0.25, 0.2736], ["In", 0.5, 0.5, 0.2736], ["In", 0.75, 0.75, 0.2736], ["P", 0.125, 0.375, 0.228], ["P", 0.375, 0.125, 0.228], ["P", 0.125, 0.875, 0.228], ["P", 0.375, 0.625, 0.228], ["P", 0.625, 0.375, 0.228], ["P", 0.875, 0.125, 0.228], ["P", 0.625, 0.875, 0.228], ["P", 0.875, 0.625, 0.228], ["In", 0.0, 0.25, 0.1824], ["In", 0.25, 0.0, 0.1824], ["In", 0.0, 0.75, 0.1824], ["In", 0.25, 0.5, 0.1824], ["In", 0.5, 0.25, 0.1824], ["In", 0.75, 0.0, 0.1824], ["In", 0.5, 0.75, 0.1824], ["In", 0.75, 0.5, 0.1824], ["P", 0.125, 0.125, 0.1368], ["P", 0.375, 0.375, 0.1368], ["P", 0.125, 0.625, 0.1368], ["P", 0.375, 0.875, 0.1368], ["P", 0.625, 0.125, 0.1368], ["P", 0.875, 0.375, 0.1368], ["P", 0.625, 0.625, 0.1368], ["P", 0.875, 0.875, 0.1368], ["In", 0.0023, 0.9924, 0.0916], ["In", 0.2576, 0.2439, 0.0921], ["In", 0.9973, 0.5028, 0.0925], ["In", 0.2537, 0.7483, 0.0909], ["In", 0.502, 0.9975, 0.0882], ["In", 0.748, 0.2492, 0.0913], ["In", 0.5006, 0.5013, 0.0908], ["In", 0.7511, 0.7538, 0.0882], ["P", 0.1346, 0.3809, 0.0528], ["P", 0.3741, 0.1215, 0.0413], ["P", 0.1234, 0.8647, 0.0442], ["P", 0.3785, 0.6258, 0.0435], ["P", 0.6253, 0.3754, 0.0454], ["P", 0.8711, 0.1157, 0.0476], ["P", 0.6288, 0.877, 0.038], ["P", 0.8802, 0.6245, 0.0421], ["In", 0.0054, 0.2509, 0.0153], ["In", 0.2178, 0.0164, 0.0004], ["In", 0.0407, 0.701, 0.9973], ["In", 0.2576, 0.489, 0.0016], ["In", 0.4827, 0.2732, 0.9983], ["In", 0.7414, 0.0224, 0.9937], ["In", 0.5144, 0.7337, 0.9949], ["In", 0.7565, 0.4945, 0.999], ["O", 0.8379, 0.1688, 0.7387], ["O", 0.8317, 0.3551, 0.5982], ["Sc", 0.1404, 0.5533, 0.5417], ["O", 0.0201, 0.0286, 0.791], ["O", 0.3566, 0.0861, 0.7437], ["Sc", 0.2111, 0.2545, 0.9375], ["Sc", 0.9385, 0.1887, 0.7954], ["Sc", 0.1377, 0.1729, 0.653], ["O", 0.027, 0.4125, 0.6761], ["O", 0.1334, 0.4873, 0.8368], ["O", 0.6269, 0.1425, 0.8841], ["Sc", 0.5636, 0.5153, 0.9254], ["Sc", 0.7167, 0.0567, 0.7581], ["Sc", 0.9867, 0.7157, 0.6319], ["Sc", 0.1786, 0.3189, 0.8481], ["O", 0.9027, 0.1691, 0.5219], ["O", 0.4623, 0.6224, 0.7264], ["Sc", 0.5929, 0.8249, 0.5495], ["O", 0.5655, 0.4278, 0.7371], ["O", 0.3255, 0.1382, 0.5448], ["Sc", 0.9452, 0.273, 0.7034], ["O", 0.2305, 0.6764, 0.5677], ["Ti", 0.0941, 0.551, 0.6916], ["O", 0.1268, 0.1618, 0.979], ["O", 0.2198, 0.4011, 0.5395], ["O", 0.8285, 0.5597, 0.8381], ["Sc", 0.7995, 0.6376, 0.5677], ["Sc", 0.4523, 0.2894, 0.6277], ["O", 0.2525, 0.6888, 0.7868], ["O", 0.8199, 0.0082, 0.9371], ["Sc", 0.4365, 0.6925, 0.7935], ["O", 0.8302, 0.941, 0.8572], ["O", 0.6904, 0.7517, 0.5988], ["O", 0.4763, 0.5181, 0.5198], ["Ti", 0.6354, 0.5774, 0.7339], ["O", 0.1355, 0.2073, 0.8039], ["Sc", 0.3913, 0.3748, 0.5368], ["Sc", 0.5159, 0.564, 0.5767], ["Sc", 0.1739, 0.086, 0.7549], ["O", 0.9123, 0.7778, 0.5778], ["O", 0.2045, 0.1737, 0.8848], ["Sc", 0.0514, 0.9414, 0.5741], ["O", 0.8532, 0.8228, 0.6606], ["Sc", 0.8975, 0.7807, 0.7235], ["O", 0.2195, 0.7174, 0.8962], ["O", 0.5945, 0.3624, 0.8314], ["Ti", 0.3154, 0.7764, 0.5933], ["Ti", 0.1477, 0.8484, 0.9144], ["Sc", 0.7218, 0.327, 0.7424], ["O", 0.0268, 0.8097, 0.9466], ["Ti", 0.4558, 0.2051, 0.7375], ["O", 0.7967, 0.3684, 0.6923], ["Sc", 0.1917, 0.5366, 0.7791], ["O", 0.6098, 0.659, 0.7816], ["Sc", 0.9158, 0.1848, 0.5929], ["O", 0.4486, 0.2439, 0.7921], ["O", 0.8517, 0.9435, 0.4925], ["O", 0.6075, 0.5914, 0.9781], ["O", 0.9642, 0.1901, 0.6503], ["O", 0.9257, 0.3814, 0.4721], ["O", 0.4985, 0.9615, 0.5229], ["O", 0.8544, 0.583, 0.628], ["Sc", 0.5568, 0.1023, 0.5557], ["O", 0.3279, 0.3431, 0.9732], ["O", 0.1591, 0.9184, 0.7317], ["O", 0.0885, 0.5759, 0.6303], ["O", 0.3392, 0.3572, 0.8594], ["O", 0.6277, 0.5693, 0.6722], ["O", 0.1344, 0.6132, 0.4837], ["O", 0.059, 0.9162, 0.8749], ["Sc", 0.1172, 0.0701, 0.8472], ["Sc", 0.9785, 0.4501, 0.6157], ["O", 0.91, 0.3736, 0.9854], ["Ti", 0.7892, 0.0567, 0.527], ["O", 0.7049, 0.7273, 0.5177], ["O", 0.1018, 0.9419, 0.5159], ["O", 0.5558, 0.3452, 0.9395], ["Sc", 0.9091, 0.9088, 0.8045], ["O", 0.0299, 0.3143, 0.5755], ["Sc", 0.893, 0.878, 0.9095], ["O", 0.3285, 0.8821, 0.4758], ["O", 0.5903, 0.8204, 0.6813], ["O", 0.1445, 0.5841, 0.9663], ["O", 0.4781, 0.1151, 0.6122], ["O", 0.1017, 0.19, 0.7149], ["O", 0.6754, 0.5132, 0.5803], ["Sc", 0.8116, 0.1037, 0.8759], ["O", 0.6477, 0.5916, 0.8809], ["O", 0.9637, 0.5287, 0.5519], ["O", 0.9158, 0.345, 0.7741], ["O", 0.3282, 0.429, 0.7737], ["O", 0.9943, 0.7803, 0.7812], ["O", 0.042, 0.7114, 0.6927], ["O", 0.627, 0.1517, 0.9759], ["Sc", 0.1739, 0.2342, 0.5549], ["O", 0.4207, 0.4411, 0.5976], ["O", 0.1071, 0.1001, 0.5891], ["O", 0.7399, 0.3569, 0.5199], ["O", 0.6093, 0.1845, 0.7338], ["Sc", 0.1843, 0.8773, 0.6731], ["O", 0.2688, 0.2391, 0.6172], ["O", 0.8038, 0.2522, 0.9157], ["O", 0.7428, 0.4882, 0.7678], ["O", 0.8142, 0.7353, 0.9137], ["Sc", 0.3192, 0.0731, 0.6048], ["O", 0.6161, 0.3338, 0.6282], ["Ti", 0.6549, 0.2313, 0.9283], ["O", 0.7621, 0.1474, 0.8133], ["O", 0.9627, 0.5445, 0.9054], ["O", 0.2326, 0.9446, 0.9424], ["Sc", 0.5942, 0.1868, 0.8253], ["O", 0.6861, 0.9616, 0.5634], ["O", 0.6757, 0.118, 0.497], ["Sc", 0.7072, 0.7183, 0.6625], ["Sc", 0.6484, 0.5321, 0.823], ["Sc", 0.1253, 0.5465, 0.8997], ["Sc", 0.8039, 0.8861, 0.6036], ["O", 0.9625, 0.1599, 0.8575], ["Sc", 0.9089, 0.3707, 0.5312], ["Sc", 0.7274, 0.4533, 0.644], ["O", 0.4177, 0.8393, 0.7557], ["Ti", 0.8063, 0.5972, 0.8938], ["Sc", 0.9055, 0.5068, 0.7851], ["O", 0.0961, 0.8472, 0.6228], ["O", 0.467, 0.5437, 0.8245], ["Sc", 0.4464, 0.775, 0.6992], ["Ti", 0.6782, 0.3196, 0.5721], ["O", 0.7253, 0.1709, 0.5747], ["O", 0.7691, 0.4801, 0.9334], ["O", 0.3809, 0.3465, 0.4754], ["O", 0.3225, 0.7875, 0.6527], ["O", 0.5641, 0.037, 0.7953], ["Sc", 0.2639, 0.9964, 0.5152], ["O", 0.4457, 0.7925, 0.9409], ["O", 0.5301, 0.2758, 0.5546], ["O", 0.8115, 0.9147, 0.7551], ["O", 0.4114, 0.2978, 0.6934], ["O", 0.2391, 0.9752, 0.8097], ["Ti", 0.4315, 0.3945, 0.8187], ["O", 0.1574, 0.1522, 0.492], ["O", 0.2311, 0.0327, 0.6585], ["O", 0.4607, 0.7354, 0.5778], ["O", 0.8969, 0.0132, 0.5812], ["Ti", 0.3865, 0.7202, 0.8972], ["Sc", 0.1603, 0.8305, 0.7829], ["Sc", 0.409, 0.9725, 0.7897], ["O", 0.4258, 0.7803, 0.8468], ["Sc", 0.9188, 0.3825, 0.9263], ["O", 0.041, 0.5427, 0.7489], ["O", 0.7759, 0.6696, 0.7201], ["O", 0.2362, 0.5324, 0.7085], ["Sc", 0.3991, 0.4632, 0.7187], ["O", 0.109, 0.3722, 0.9128], ["O", 0.2845, 0.9189, 0.5733], ["O", 0.4121, 0.5764, 0.9123]]}, "structure_after_r2scan": {"lattice_angstrom": [[11.81, 0.0, 0.0], [0.0, 11.81, 0.0], [0.0, 0.0, 32.374]], "sites_fractional": [["In", 0.0098, 0.0239, 0.467], ["In", 0.2426, 0.2441, 0.4491], ["In", 0.0115, 0.5107, 0.4472], ["In", 0.2218, 0.7449, 0.4536], ["In", 0.4782, 0.9677, 0.4578], ["In", 0.7594, 0.2616, 0.4636], ["In", 0.4732, 0.4771, 0.455], ["In", 0.7736, 0.7937, 0.4644], ["P", 0.1294, 0.3772, 0.4047], ["P", 0.3777, 0.1135, 0.4107], ["P", 0.1056, 0.8824, 0.4112], ["P", 0.3711, 0.6285, 0.4129], ["P", 0.6264, 0.3748, 0.414], ["P", 0.8783, 0.1318, 0.415], ["P", 0.6274, 0.8742, 0.4134], ["P", 0.869, 0.6428, 0.4148], ["In", 0.9966, 0.2481, 0.365], ["In", 0.2453, 0.9936, 0.366], ["In", 0.9967, 0.7517, 0.3645], ["In", 0.2564, 0.5046, 0.3635], ["In", 0.5014, 0.2488, 0.3669], ["In", 0.7542, 0.0058, 0.3677], ["In", 0.5012, 0.749, 0.3662], ["In", 0.7491, 0.5031, 0.3678], ["P", 0.125, 0.125, 0.3192], ["P", 0.375, 0.375, 0.3192], ["P", 0.125, 0.625, 0.3192], ["P", 0.375, 0.875, 0.3192], ["P", 0.625, 0.125, 0.3192], ["P", 0.875, 0.375, 0.3192], ["P", 0.625, 0.625, 0.3192], ["P", 0.875, 0.875, 0.3192], ["In", 0.0, 0.0, 0.2736], ["In", 0.25, 0.25, 0.2736], ["In", 0.0, 0.5, 0.2736], ["In", 0.25, 0.75, 0.2736], ["In", 0.5, 0.0, 0.2736], ["In", 0.75, 0.25, 0.2736], ["In", 0.5, 0.5, 0.2736], ["In", 0.75, 0.75, 0.2736], ["P", 0.125, 0.375, 0.228], ["P", 0.375, 0.125, 0.228], ["P", 0.125, 0.875, 0.228], ["P", 0.375, 0.625, 0.228], ["P", 0.625, 0.375, 0.228], ["P", 0.875, 0.125, 0.228], ["P", 0.625, 0.875, 0.228], ["P", 0.875, 0.625, 0.228], ["In", 0.0, 0.25, 0.1824], ["In", 0.25, 0.0, 0.1824], ["In", 0.0, 0.75, 0.1824], ["In", 0.25, 0.5, 0.1824], ["In", 0.5, 0.25, 0.1824], ["In", 0.75, 0.0, 0.1824], ["In", 0.5, 0.75, 0.1824], ["In", 0.75, 0.5, 0.1824], ["P", 0.125, 0.125, 0.1368], ["P", 0.375, 0.375, 0.1368], ["P", 0.125, 0.625, 0.1368], ["P", 0.375, 0.875, 0.1368], ["P", 0.625, 0.125, 0.1368], ["P", 0.875, 0.375, 0.1368], ["P", 0.625, 0.625, 0.1368], ["P", 0.875, 0.875, 0.1368], ["In", 0.002, 0.9925, 0.0913], ["In", 0.2573, 0.2436, 0.0918], ["In", 0.9968, 0.503, 0.0921], ["In", 0.2534, 0.7485, 0.0906], ["In", 0.5016, 0.9975, 0.0879], ["In", 0.7473, 0.2496, 0.091], ["In", 0.5009, 0.5012, 0.0904], ["In", 0.751, 0.7533, 0.088], ["P", 0.1342, 0.3808, 0.0525], ["P", 0.3725, 0.1205, 0.0405], ["P", 0.1223, 0.8643, 0.0436], ["P", 0.3769, 0.6247, 0.0428], ["P", 0.625, 0.3756, 0.0445], ["P", 0.8704, 0.1156, 0.0472], ["P", 0.6282, 0.8759, 0.0377], ["P", 0.8792, 0.6244, 0.0415], ["In", 0.0037, 0.2521, 0.0148], ["In", 0.2149, 0.0167, 0.9995], ["In", 0.0408, 0.7003, 0.997], ["In", 0.2557, 0.488, 0.0004], ["In", 0.4806, 0.2738, 0.9983], ["In", 0.7409, 0.0216, 0.9935], ["In", 0.5123, 0.7328, 0.9942], ["In", 0.7558, 0.4946, 0.9975], ["O", 0.8228, 0.1749, 0.7388], ["O", 0.818, 0.3562, 0.5967], ["Sc", 0.1322, 0.5476, 0.5419], ["O", 0.0097, 0.032, 0.7896], ["O", 0.3464, 0.0818, 0.7431], ["Sc", 0.208, 0.2536, 0.9368], ["Sc", 0.9289, 0.191, 0.7949], ["Sc", 0.1254, 0.1655, 0.6516], ["O", 0.0154, 0.4148, 0.6761], ["O", 0.1324, 0.4866, 0.8368], ["O", 0.6239, 0.1406, 0.8852], ["Sc", 0.5625, 0.5136, 0.9248], ["Sc", 0.7057, 0.0562, 0.7576], ["Sc", 0.9782, 0.7153, 0.6299], ["Sc", 0.1708, 0.3162, 0.8476], ["O", 0.8885, 0.1751, 0.5231], ["O", 0.4549, 0.6193, 0.7254], ["Sc", 0.5847, 0.8229, 0.5493], ["O", 0.5531, 0.4226, 0.7343], ["O", 0.3122, 0.141, 0.5428], ["Sc", 0.9383, 0.274, 0.7038], ["O", 0.2271, 0.6689, 0.5667], ["Ti", 0.0859, 0.5524, 0.6906], ["O", 0.1232, 0.1615, 0.9781], ["O", 0.2052, 0.3924, 0.5362], ["O", 0.8231, 0.5497, 0.8346], ["Sc", 0.787, 0.6376, 0.567], ["Sc", 0.4349, 0.2842, 0.6277], ["O", 0.2477, 0.6851, 0.7855], ["O", 0.8167, 0.0063, 0.9364], ["Sc", 0.4311, 0.6895, 0.793], ["O", 0.83, 0.9442, 0.8566], ["O", 0.6826, 0.7524, 0.5985], ["O", 0.4612, 0.5097, 0.5183], ["Ti", 0.6275, 0.5716, 0.7328], ["O", 0.134, 0.2033, 0.8032], ["Sc", 0.3778, 0.362, 0.5345], ["Sc", 0.4974, 0.5574, 0.5747], ["Sc", 0.164, 0.0831, 0.7541], ["O", 0.9018, 0.7801, 0.5767], ["O", 0.1973, 0.1717, 0.8843], ["Sc", 0.0384, 0.9346, 0.5716], ["O", 0.8466, 0.821, 0.6601], ["Sc", 0.8926, 0.7801, 0.7226], ["O", 0.2154, 0.7156, 0.8959], ["O", 0.5854, 0.3579, 0.8318], ["Ti", 0.307, 0.7728, 0.5927], ["Ti", 0.1436, 0.8473, 0.9141], ["Sc", 0.7017, 0.3191, 0.7362], ["O", 0.0224, 0.807, 0.9459], ["Ti", 0.4453, 0.1997, 0.7356], ["O", 0.7862, 0.3646, 0.6888], ["Sc", 0.1827, 0.5342, 0.7789], ["O", 0.6053, 0.6528, 0.7805], ["Sc", 0.8942, 0.1869, 0.5938], ["O", 0.4465, 0.2428, 0.7895], ["O", 0.8502, 0.9417, 0.4916], ["O", 0.6062, 0.5921, 0.9767], ["O", 0.9527, 0.1883, 0.65], ["O", 0.9187, 0.379, 0.4717], ["O", 0.4912, 0.9594, 0.5221], ["O", 0.8413, 0.5835, 0.6267], ["Sc", 0.5512, 0.0981, 0.5557], ["O", 0.3252, 0.3416, 0.9723], ["O", 0.1527, 0.9149, 0.7311], ["O", 0.0769, 0.5741, 0.6286], ["O", 0.3329, 0.3508, 0.8583], ["O", 0.6211, 0.5671, 0.672], ["O", 0.127, 0.6103, 0.4839], ["O", 0.0559, 0.9153, 0.8746], ["Sc", 0.1107, 0.0692, 0.8465], ["Sc", 0.9668, 0.4481, 0.6158], ["O", 0.9097, 0.3751, 0.9845], ["Ti", 0.7852, 0.0555, 0.5261], ["O", 0.6968, 0.7272, 0.5171], ["O", 0.0965, 0.9306, 0.514], ["O", 0.5544, 0.3444, 0.94], ["Sc", 0.9007, 0.9097, 0.8028], ["O", 0.0175, 0.3099, 0.5769], ["Sc", 0.8904, 0.8767, 0.9084], ["O", 0.3211, 0.8845, 0.4728], ["O", 0.5837, 0.8132, 0.6805], ["O", 0.1413, 0.5821, 0.9653], ["O", 0.4649, 0.114, 0.6104], ["O", 0.0921, 0.1856, 0.7134], ["O", 0.6601, 0.5138, 0.5786], ["Sc", 0.8076, 0.1042, 0.8761], ["O", 0.6444, 0.5865, 0.8788], ["O", 0.955, 0.5263, 0.5517], ["O", 0.9306, 0.346, 0.7708], ["O", 0.3181, 0.4262, 0.7728], ["O", 0.9878, 0.7826, 0.78], ["O", 0.0392, 0.7172, 0.6901], ["O", 0.6257, 0.1506, 0.9767], ["Sc", 0.1574, 0.2272, 0.5533], ["O", 0.404, 0.4311, 0.5947], ["O", 0.1036, 0.0895, 0.5868], ["O", 0.7305, 0.3577, 0.5186], ["O", 0.5967, 0.1734, 0.728], ["Sc", 0.1723, 0.8683, 0.6722], ["O", 0.2557, 0.2336, 0.6165], ["O", 0.8019, 0.2497, 0.9166], ["O", 0.7312, 0.4733, 0.7656], ["O", 0.8134, 0.7324, 0.908], ["Sc", 0.305, 0.0679, 0.6033], ["O", 0.5997, 0.3342, 0.6253], ["Ti", 0.6532, 0.2298, 0.9295], ["O", 0.7536, 0.1476, 0.8133], ["O", 0.9594, 0.5412, 0.9027], ["O", 0.2283, 0.9444, 0.9416], ["Sc", 0.5874, 0.1839, 0.8269], ["O", 0.6786, 0.9603, 0.5625], ["O", 0.6712, 0.1127, 0.4953], ["Sc", 0.703, 0.7137, 0.662], ["Sc", 0.6422, 0.5235, 0.8217], ["Sc", 0.1222, 0.5451, 0.8988], ["Sc", 0.7936, 0.8875, 0.6038], ["O", 0.9571, 0.1656, 0.8566], ["Sc", 0.8993, 0.3686, 0.531], ["Sc", 0.7145, 0.4508, 0.6414], ["O", 0.4138, 0.8367, 0.7555], ["Ti", 0.8038, 0.5923, 0.8904], ["Sc", 0.8938, 0.5045, 0.7798], ["O", 0.0928, 0.8403, 0.6189], ["O", 0.461, 0.5388, 0.8224], ["Sc", 0.439, 0.7722, 0.6986], ["Ti", 0.6631, 0.3198, 0.5696], ["O", 0.7125, 0.1706, 0.5748], ["O", 0.7666, 0.4792, 0.9318], ["O", 0.3729, 0.34, 0.4727], ["O", 0.3145, 0.7847, 0.652], ["O", 0.5562, 0.0375, 0.7947], ["Sc", 0.2561, 0.9941, 0.5139], ["O", 0.441, 0.7913, 0.9404], ["O", 0.5226, 0.2696, 0.5497], ["O", 0.8039, 0.9163, 0.7531], ["O", 0.3986, 0.2948, 0.6924], ["O", 0.2308, 0.9717, 0.8089], ["Ti", 0.4235, 0.3902, 0.8176], ["O", 0.1455, 0.1412, 0.4892], ["O", 0.2182, 0.0251, 0.6567], ["O", 0.4521, 0.7308, 0.5768], ["O", 0.8865, 0.0144, 0.5808], ["Ti", 0.3818, 0.7173, 0.8972], ["Sc", 0.1551, 0.8273, 0.7823], ["Sc", 0.4007, 0.9705, 0.7889], ["O", 0.4208, 0.7747, 0.8464], ["Sc", 0.9172, 0.381, 0.9253], ["O", 0.0336, 0.5518, 0.7472], ["O", 0.7749, 0.6627, 0.7202], ["O", 0.2279, 0.5302, 0.7062], ["Sc", 0.3875, 0.4607, 0.718], ["O", 0.1057, 0.3709, 0.9121], ["O", 0.2828, 0.9142, 0.5711], ["O", 0.4096, 0.5738, 0.9119]]}, "definitions": "The barrier for holes is the channel's valence edge less the insulator's, and that for electrons is the insulator's conduction edge less the channel's. By our own rule, the glass's valence edge passes over one filled level for every 20 anions, which in oxides usually puts it 0.2 to 0.7 eV under the highest, and with nitrogen can put it further. Its conduction edge passes over up to as many empty levels that are spread over fewer than ten atoms.", "run_times": ["r²SCAN and HSE06 on the channel's crystal in our DFT code (8 atoms): 28 s on 16 vCPUs (AMD EPYC).", "melt, quench and vibrations of the glass with PET-MAD, 6 runs (104 atoms): 1,713 to 5,032 s each on 4 vCPUs (AMD EPYC).", "r²SCAN relaxation of the glass in our DFT code, 6 runs (104 atoms): 136 to 363 s each on 16 vCPUs (AMD EPYC).", "levels of the glass in our DFT code, once with HSE06 and twice with dielectric-dependent PBE0, 6 runs (104 atoms): 237 to 515 s each on 16 vCPUs (AMD EPYC, Intel Xeon).", "melt and quench of the insulator on the channel with PET-MAD, 10 runs (243 atoms): 676 to 1,397 s each on 16 vCPUs (AMD EPYC, Intel Xeon).", "r²SCAN relaxation of the stack in our DFT code, 10 runs (243 atoms): 240 to 429 s each on 16 vCPUs (AMD EPYC, Intel Xeon)."]}